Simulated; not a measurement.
{"formula": "Ba2VO4Cl", "space_group": "Pbcm", "property": "relaxed structure and formation energy", "method": {"name": "r²SCAN", "program": "dft", "known_error": "On oxides and halides in our tests, it missed measured formation enthalpies by 0.07 eV per atom and volumes by 1% on average. Its competing phases and elements may have used any of our builds. Put on one zero, their energies agreed within 0.13 meV per atom in nine of ten, but about one magnetic run in fifty ended in another state."}, "notes": ["A learned potential took the relaxation's first steps, and DFT finished it. No distortion of lower symmetry was looked for, except any that an order of spins or orbitals brings, so the crystal may be unstable against one.", "The hull is built from a list of measured and predicted phases of these elements, in the same method. Most of those were relaxed by a learned potential and then loosely by DFT, which in a few left the potential's cell as it was.", "In our tests the cohesive energies of 22 transition metals missed by 0.4 eV per atom on average, and a compound carries its elements' errors in proportion.", "A label such as Ba1 counts that element's sites, in the structure's order.", "The formation energy is relative to bcc Ba, bcc V, O₂ molecules and Cl₂ molecules.", "Our list of phases has no other structure of this formula, so none was compared.", "In our tests on thirteen oxides of pentavalent V, the gap in r²SCAN was from 13% narrower than the measured one to 30% wider, and more often wider."], "values": {"formation_energy_eV_per_atom": -3.125, "energy_above_hull_meV_per_atom": 0, "cohesive_energy_eV_per_atom": 5.8, "band_gap_eV": 4.3, "gap_is_direct": true, "least_direct_gap_eV": 4.3, "density_g_per_cm3": 4.31, "volume_Å3_per_atom": 20.47, "magnetic_order": "none", "dimensions_of_bonding": 3, "is_polar": false, "nearest_neighbours_Å": {"V–O": 1.71, "Ba–O": 2.72, "Ba–Cl": 3.15}, "neighbours": {"Ba1": "6 O (2 at 2.74, 2 at 2.76 and 2 at 2.80 Å) and 2 Cl at 3.21 Å", "Ba2": "6 O (2 at 2.72, 2 at 2.74 and 2 at 2.86 Å) and 2 Cl at 3.15 and 3.30 Å", "V": "4 O (2 at 1.71 and 2 at 1.72 Å) [VO₄ tetrahedron, angles 107 to 115°]", "O1": "1 V at 1.71 Å and 3 Ba (1 at 2.74, 1 at 2.76 and 1 at 2.86 Å)", "O2": "1 V at 1.72 Å and 3 Ba (1 at 2.72, 1 at 2.74 and 1 at 2.80 Å)", "Cl": "4 Ba (1 at 3.15, 2 at 3.21 and 1 at 3.30 Å)"}, "shortest_distances_of_other_pairs_Å": {"Ba–V": 3.42}, "lowest_mixture_of_other_formulas": [{"formula": "Ba5V3O12Cl", "space_group": "P6_3/m", "share_of_atoms": 0.875, "formation_energy_eV_per_atom": -3.147, "structure_is_from": "the Materials Project"}, {"formula": "BaCl2", "space_group": "Fm-3m", "share_of_atoms": 0.125, "formation_energy_eV_per_atom": -2.951, "structure_is_from": "the Materials Project"}], "energy_above_that_mixture_meV_per_atom": -2}, "structure": {"cell": {"a": 6.871, "b": 7.909, "c": 12.056}, "sites": [["Ba", "4c", 0.126, 0.25, 0], ["Ba", "4d", 0.3694, 0.5375, 0.25], ["V", "4c", 0.6284, 0.25, 0], ["O", "8e", 0.2233, 0.5826, 0.0296], ["O", "8e", 0.48, 0.2218, 0.6132], ["Cl", "4d", -0.0139, 0.3191, 0.25]], "relaxed_in": "r²SCAN", "before_relaxation": {"source": "a guess, made by putting other elements into another crystal's structure, and relaxing or resizing it with learned potentials", "space_group": "Pbcm", "cell": {"a": 6.912, "b": 7.926, "c": 12.126}, "sites": [["Ba", "4c", 0.1308, 0.25, 0], ["Ba", "4d", 0.3673, 0.5399, 0.25], ["V", "4c", 0.6339, 0.25, 0], ["O", "8e", 0.2178, 0.583, 0.0317], ["O", "8e", 0.4862, 0.2176, 0.613], ["Cl", "4d", 0.0108, 0.2946, 0.25]]}}, "notes_on_the_results": {"notes": ["Through its 6 O and 2 Cl, each Ba shares faces with 2 Ba, edges with 4 Ba and 2 V, and corners with 4 Ba and 2 V. Through its 4 O, V shares edges with 4 Ba, and corners with 4 Ba.", "The BaCl₂ in the mixture lies 4 meV per atom below its usual form, which is in space group Pnma (COD 1528836).", "The relaxed crystal is itself among the listed phases, one built by analogy with a form of Sr₂VO₄Cl.", "No moments survive from a start with parallel spins.", "The band gap is direct, at the zone-boundary point k = (0.5, 0, 0). Here k is in the reciprocal axes of the conventional cell."]}, "run_times": {"relaxation_and_ground_state": ["The learned potential PET-OMat, first guess at the structure, which DFT may not use (32 atoms): 11 s on 4 vCPUs (AMD EPYC).", "r²SCAN single point, 2 runs (32 atoms): 25 s (18 k-points, spin-polarised) and 36 s (72 k-points) on 16 vCPUs (Intel Xeon).", "r²SCAN relaxation (32 atoms, 18 k-points, 6 steps): 37 s on 16 vCPUs (Intel Xeon).", "r²SCAN single point with band energies, 3 runs (32 atoms, 18 k-points): from 14 s (bands at 8 k-points) to 44 s (bands at 54 k-points) on 16 vCPUs (Intel Xeon), summing to 78 s.", "Together these used 48 vCPU-minutes."]}}